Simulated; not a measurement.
{"formula": "MgSe", "space_group": "F-43m", "property": "point defect", "of": {"defect": "Li on Mg's site"}, "method": {"name": "r²SCAN+rVV10 supercell at one k-point, searched from several starting structures in PBEsol, corrected for its size, and set against HSE06's band edges", "program": "VASP 6.6.1, with our DFT code for the band edges and the permittivity, and pydefect 0.10.1 for the correction", "known_error": "Twenty-four acceptors' levels were 0.26 eV from measured ones on average, and mostly too deep, and localised holes were up to 0.8 eV too deep; formation energies were 0.5 eV off for Schottky and Frenkel pairs, nearly all in halides, and a like calculation of neutral oxygen vacancies was 0.8 eV off."}, "notes": ["Charges from +3 to −1 were calculated, in a supercell of 54 atoms whose images lie 12.6 Å apart. There, at one mean-value k-point, away from Γ, VASP relaxed 16 defect structures with PBEsol, and then, with r²SCAN+rVV10, the best at each charge that the defect held. A relaxation stops, often at its first step in the second functional, once it is predicted to gain under 4 meV more in the first or 8 meV in the second, and that gain is counted. One that runs out of steps may have up to 50 meV left. The size correction (after Kumagai and Oba) uses a static permittivity of 6.6.", "The remaining notes are on the crystal's structure and ground state.", "The gap in r²SCAN+rVV10 is typically 20 to 30% too narrow, by our tests."], "caution": "Some of these results are doubtful; see the notes after them.", "values": {"host_band_gap_eV": 3.67, "stable_charges": [0, -1], "further_charges_may_be_stable": true, "transition_levels": [{"charges": "0/-1", "above_valence_band_eV": 1.25, "below_conduction_band_eV": 2.41, "kind": "hole localised at the defect"}], "formation_energy_with_fermi_level_at_valence_band_top_eV": {"+1": 1.18, "0": 0.97, "-1": 2.22}, "formation_energy_with_fermi_level_in_mid_gap_eV": 0.39, "growth_for_these_energies": {"favours_the_defect": "most", "chemical_potentials_from_elements_at_0_K_eV": {"Li": -2.07, "Mg": -2.79}, "in_equilibrium_with": ["solid MgSe₂ from the Materials Project", "solid Li₂Se from the Materials Project"]}, "unpaired_electrons": {"0": 1, "-1": 0}, "capture_of_a_carrier": {"charge_before": 0, "captures": "electron", "zero_phonon_line_eV": 2.41, "relaxation_energy_eV": 0.74, "mean_phonon_energy_meV": 28, "huang_rhys_factor": 26.2, "classical_barrier_to_nonradiative_capture_eV": 0.95, "emission_peak_if_radiative_eV": 1.68, "emission_width_at_300_K_eV": 0.48}}, "structure": {"cell": {"a": 5.928}, "sites": [["Mg", "4a", 0, 0, 0], ["Se", "4c", 0.25, 0.25, 0.25]], "relaxed_in": "r²SCAN+rVV10", "starting_structure": "a calculated one from the Open Quantum Materials Database"}, "ground_state": {"method": "r²SCAN+rVV10", "program": "our DFT code", "energy_above_hull_meV_per_atom": 24, "magnetic_order": "none"}, "notes_on_the_results": {"notes": ["Aligned by the mean electrostatic potential, HSE06's valence-band top lies 0.34 eV below r²SCAN+rVV10's, and its conduction-band bottom 0.03 eV above r²SCAN+rVV10's, whose gap is 3.30 eV with the supercell's settings. Unless it is said below, a deep level stays put while those edges move, so its depth changes by that edge's shift.", "At the level (0/−1) the hole is localised on a single Se (one with 1 Li and 3 Mg neighbours). Its energy is taken from the orbital that it empties, in the distorted cell with that orbital filled, since r²SCAN would spread it out, and moves with the valence-band top from r²SCAN to HSE06. It isn't known whether the defect can turn positive, since no starting structure put a second hole into the first one's distortion.", "At a charge of −1, it has 4 Se at 2.52 to 2.54 Å, where Mg had 4 Se at 2.57 Å. At a charge of 0 the defect has the localised hole. 72% of its orbital is on one Se, with 6% on another Se nearby. The first Se's bond to Li, of 2.52 Å, lengthens by 0.67 Å, and its 3 bonds to Mg, of 2.53 Å, lengthen by 0.09 Å. The Se moves 0.44 Å relative to those neighbours.", "At a charge of +1 it or the atoms near it can rearrange, but the best such structure that was found misses being stable by 0.21 eV where it comes nearest: it has 4 Se at 2.42 to 2.62 Å, where Mg had 4 Se at 2.57 Å, and lies 0.6 Å off the site, and 2 Se atoms have moved 0.9 to 1.0 Å off their sites, and two Se have formed a bond of 2.43 Å.", "At a charge of 0 the defect can capture an electron from the conduction-band bottom, which frees 2.41 eV. The atoms then move, by 4.1 amu^½ Å in mass-weighted distance, and give 0.74 eV to phonons, so the emission peaks at 1.68 eV. Of that relaxation, 0.15 eV is the correction for the cell's size, mostly for the ions' polarisation beyond it. The motion and its forces are only those within the cell. By the forces that set off that motion, the phonons' mean energy is 28 meV, and so the Huang–Rhys factor is 26. That makes the band 0.34 eV wide at half its height in the cold, and 0.48 eV at 300 K. The two states' parabolas cross 0.95 eV up, which is the classical barrier to capture without light. Any error in HSE06's gap passes into these energies. Stiff modes rule the phonons' mean energy, so the Huang–Rhys factor is a lower bound. In our tests in GaN, this method's emission peaks were 0.15 to 0.9 eV too low.", "With the Fermi level less than 1.44 eV below the conduction-band bottom its energy is below zero, so it would form until it had pushed the Fermi level back.", "Only the nearest neighbours are listed, so longer bonds may be left out. HSE06 often makes so wide a gap too narrow, by a few tenths of an eV or, in the widest, by over 2 eV, so levels may lie further from one edge or both than is given, and one just inside the true gap may be missed. The edges' error also passes into the formation energies of charged states, and of those with a shallow or localised carrier.", "The remaining notes are on the crystal's structure and ground state.", "The crystal lies 24 meV per atom above another structure of this formula, a measured one (COD 9008673) in space group Fm-3m."]}, "run_times": {"this_property": ["Our DFT code, r²SCAN single point, 2 runs (2 atoms): 3 s (9×9×9 k-mesh) and 4 s (6×6×6 k-mesh) on 4 vCPUs (AMD EPYC).", "Our DFT code, r²SCAN single point with band energies, 2 runs (2 atoms, 6×6×6 k-mesh): 3 s (bands at 45 k-points) and 5 s (bands at 2 k-points) on 4 vCPUs (AMD EPYC).", "Our DFT code, HSE06 single point with band energies (2 atoms, 5×5×5 k-mesh, bands at 2 k-points): 7 s on 16 vCPUs (AMD EPYC).", "Our DFT code, r²SCAN single point with band energies (2 atoms, 7×7×7 k-mesh, bands at 4 k-points): 3 s on 4 vCPUs (Intel Xeon 6975P-C).", "Our DFT code, r²SCAN DFPT Γ-point phonons, permittivity and Born charges with their ground state (2 atoms, 6×6×6 k-mesh, further k-points of its own for the field's response): 8 s on 4 vCPUs (Intel Xeon Platinum 8488C).", "pydefect, finite-size charge corrections, 22 runs: 2 to 3 s each on 4 vCPUs, summing to 47 s.", "Its runs, timed or not, include those on the perfect crystal, and any on an element, but not those behind its hull of competing phases."]}}